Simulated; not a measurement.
{"formula": "ZnMn3O10", "space_group": "P-1", "property": "band gap and magnetic moments under pressure", "method": {"name": "r²SCAN+U+rVV10 (U = 1.7 eV on Mn), from cells of slightly less and more volume with the shape and atoms relaxed, at 0 K", "program": "dft", "known_error": "In our tests of r²SCAN on nine mostly stiff crystals without moments, the gap's dE/d ln V was on average 1.0 eV from the measured one and its dE/dP 7 meV per GPa, though a soft crystal's error per GPa can be many times that, and those tests say nothing of a magnet's slopes."}, "notes": ["Its molecules, chains or layers are only weakly bound to one another, so the modulus, and any slope per GPa, is rough.", "The remaining notes are on the crystal's structure and ground state.", "In our tests on oxides, the gap in r²SCAN with a U missed measured ones by 0.5 eV on average, and was about as often too wide as too narrow.", "r²SCAN+U+rVV10 can choose the wrong magnetic order, or give one to a crystal that really has none."], "caution": "The crystal's structure or ground state is in some doubt; see the notes after the results.", "values": {"gap_slope_with_pressure_meV_per_GPa": -170, "gap_slope_with_log_volume_eV": 4.05, "least_direct_gap_slope_with_log_volume_eV": 3.79, "log_moment_slope_with_log_volume": 0.11, "hydrostatic_bulk_modulus_GPa": 23.7}, "structure": {"cell": {"a": 7.561, "b": 7.562, "c": 7.856, "alpha": 113.97, "beta": 82.69, "gamma": 119.9}, "sites": [["Zn", "2i", 0.0235, 0.104, 0.2175], ["Mn", "2i", 0.1425, 0.7146, -0.0003], ["Mn", "2i", 0.286, 0.4287, 0.0015], ["Mn", "2i", 0.428, 0.143, 0.0004], ["O", "2i", 0.0386, 0.1935, 0.856], ["O", "2i", 0.0581, 0.4666, 0.4978], ["O", "2i", 0.1098, 0.5384, 0.1352], ["O", "2i", 0.2049, 0.0129, 0.5089], ["O", "2i", 0.1939, 0.8785, 0.8545], ["O", "2i", 0.2184, 0.1706, 0.4924], ["O", "2i", 0.3192, 0.6036, 0.8682], ["O", "2i", 0.278, 0.279, 0.147], ["O", "2i", 0.392, 0.9677, 0.1343], ["O", "2i", 0.4596, 0.314, 0.8654]], "relaxed_in": "r²SCAN+U+rVV10 (U = 1.7 eV on Mn)", "starting_structure": "a calculated one from the Alexandria database"}, "ground_state": {"method": "r²SCAN+U+rVV10", "program": "dft", "energy_above_hull_meV_per_atom": 76, "band_gap_eV": 2.14, "magnetic_order": "antiferromagnetic"}, "notes_on_the_results": {"notes": ["With 2% less and more volume (steps of 0.02 in ln V), and the shape and atoms relaxed, in the same magnetic order, the pressure changes by +0.53 and −0.42 GPa, which is a bulk modulus of 23.7 GPa. Each 1% of volume changes a by 0.07%, b by 0.07% and c by 0.68%, and the angles too.", "The r²SCAN+U+rVV10 gap changes by −83 meV when squeezed and by +78 meV when stretched, so dE/d ln V is 4.05 eV and dE/dP is −170.4 meV per GPa.", "The least direct gap changes by −80 meV when squeezed and by +71 meV when stretched, so its dE/d ln V is 3.79 eV and its dE/dP is −159.5 meV per GPa.", "The integral of the spin density's size, which is 0.91 μB per atom, changes by −0.21% when squeezed and by +0.21% when stretched, so d ln m/d ln V is 0.11.", "The remaining notes are on the crystal's structure and ground state.", "The crystal's relaxation moved far from the starting structure.", "The crystal holds O₂ or O₃ units that are hardly reduced. They gain from oxygen's fitted energy without having reacted, so it looks more stable than it is."]}, "run_times": {"this_property": ["r²SCAN+U+rVV10 relaxation in a fixed cell, 11 runs (56 atoms, 75 k-points, spin-polarised): from 59 s (1 step) to 7.9 min (6 steps) on 16 vCPUs, summing to 37 min.", "r²SCAN+U+rVV10 single point with band energies, 3 runs (56 atoms, 75 k-points, bands at 39 k-points, spin-polarised): 69 s to 1.8 min each on 16 vCPUs (AMD EPYC), summing to 4.1 min.", "Together these used 11 vCPU-hours."]}}